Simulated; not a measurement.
{"material": "amorphous Sb₁₆Te₄₄Se₄₀", "family": "selector and phase-change alloys", "design": {"base": "Te", "second": "Sb", "second_percent": 16, "third": "Se", "third_percent": 40, "fourth": null, "fourth_percent": 0}, "nominal_atomic_percent": {"Sb": 16.0, "Se": 40.0, "Te": 44.0}, "method": "One cell of this glass. A learned potential (a NEP) made a melt of about 100 atoms at 1400 K. The DFT code then cooled it on r²SCAN+rVV10's own forces, from 1200 to 300 K at 14 K/ps under 0.3 GPa, at Γ, with large-core PAW datasets, a cutoff of 300 eV, a smearing of 0.15 eV, steps of 10 fs and a loose convergence of the electrons. It then relaxed the atoms and the volume at 0 K, with its usual datasets. One cell's values scatter about the glass's. The load was chosen to bring six trial glasses near their measured densities when a learned potential cooled them. So fast a quench leaves more disorder than a real glass has, and the composition may really crystallise or unmix. The DFT code calculated the cells in r²SCAN+rVV10 at Γ, without spin. A cell counts as relaxed if no force is over 0.15 eV/Å. A learned potential proposes how the ions follow a strain or a field, and directions in which it slides are pinned. That can leave one cell's modulus a fifth too high. The moduli are Voigt's averages, an upper bound. Neighbours are counted within 0.4 Å of the sum of their covalent radii but not across four-membered rings, and their means are over the atoms. The mean bond length averages each kind of bond's median. The formation energy is from the elements' crystals, in the same build and at the same cutoff but on their own k-meshes, with no correction. The electrons' responses are plain r²SCAN's. ε∞ and the Born charges are by perturbation theory, on a shifted 2×2×2 mesh. The spectrum is the DFT code's, of independent electrons on a 2×2×2 mesh, with the empty bands raised by HSE06's shift. Tauc's line is fitted where α is 100,000 to 400,000 per cm. The index is at 1550 nm, from that spectrum alone. The index leaves out the defects' absorption, below the Tauc gap or under 0.25 eV in r²SCAN. From that cut up to the foot of the range of Tauc's fit, or to 0.2 eV above the cut if that is higher, ε₂ is capped by a curve of Tauc's form, (1 − cut/E)², which is scaled to meet the spectrum there, so that ε₂ falls to zero with no step. That shape is a choice. The cut, and the share of ε₂ that the cap keeps, are the whole glass's. A nearly gapless cell's index can be a fifth from the others'. In plain r²SCAN this cell's gap is 0.85 eV at Γ, but 0.76 eV on the spectrum's mesh, so a gap at Γ overstates its band gap.", "check_against_measurements": "None of these values has been checked against measurements.", "atoms_in_the_cell": {"Sb": 16, "Se": 40, "Te": 44}, "density_g_per_cm3": 5.225, "youngs_modulus_gpa": null, "mean_coordination": 2.32, "mean_bond_length_angstrom": 2.673, "formation_energy_ev_per_atom": 0.006, "static_dielectric_constant": 23.137, "refractive_index": 3.608, "tauc_gap_ev": 0.941, "bulk_modulus_gpa": null, "shear_modulus_gpa": null, "electronic_dielectric_constant": 12.303, "hse06_gap_between_levels_at_gamma_ev": 1.192, "failures": [], "structure_relaxed_by_dft": {"cubic_cell_side_angstrom": 15.048, "positions_angstrom": {"Sb": [[3.92, 0.059, 2.642], [10.751, 5.156, 4.848], [11.642, 4.558, 11.264], [14.56, 2.411, 4.504], [8.675, 13.46, 11.611], [6.958, 12.718, 14.925], [11.825, 14.381, 9.884], [1.747, 11.754, 13.74], [13.881, 1.184, 14.675], [14.068, 3.112, 8.036], [1.012, 7.405, 7.284], [1.662, 14.576, 6.338], [0.276, 9.498, 10.485], [5.657, 10.182, 12.23], [5.772, 6.319, 13.513], [7.17, 12.131, 3.551]], "Se": [[11.382, 4.068, 8.809], [1.546, 8.597, 1.094], [3.746, 12.72, 1.585], [0.467, 0.893, 9.479], [7.46, 4.564, 12.473], [8.0, 11.063, 13.067], [1.172, 0.226, 0.277], [2.088, 9.303, 8.664], [1.082, 14.654, 3.807], [3.507, 12.224, 9.949], [11.912, 7.588, 13.328], [11.013, 10.398, 8.691], [8.578, 7.722, 6.628], [3.108, 5.745, 7.393], [12.542, 13.667, 4.567], [2.171, 8.496, 4.943], [14.628, 12.652, 12.583], [7.225, 7.602, 0.241], [0.932, 11.804, 6.335], [13.809, 4.628, 5.682], [12.035, 13.117, 0.258], [3.011, 3.752, 14.522], [8.801, 5.99, 3.208], [2.067, 9.579, 12.431], [14.299, 1.091, 11.472], [7.254, 9.293, 7.778], [8.995, 12.025, 5.389], [5.314, 9.521, 6.36], [12.496, 6.335, 3.281], [10.064, 9.484, 10.626], [8.55, 14.568, 14.012], [1.265, 2.313, 6.451], [7.317, 4.155, 3.506], [10.986, 2.682, 3.937], [14.36, 6.416, 9.267], [6.599, 7.867, 11.522], [11.215, 13.125, 12.107], [8.553, 11.478, 1.503], [12.751, 14.934, 1.571], [12.34, 1.288, 7.18]], "Te": [[11.684, 10.017, 12.542], [4.516, 6.634, 9.343], [0.061, 12.288, 10.124], [6.755, 1.981, 14.991], [3.515, 7.08, 1.772], [1.515, 3.1, 2.6], [0.041, 6.586, 0.445], [2.03, 3.508, 10.349], [4.773, 3.3, 9.217], [11.158, 4.159, 0.112], [5.103, 3.896, 1.108], [13.694, 14.162, 6.925], [7.387, 1.853, 6.724], [2.735, 6.027, 11.4], [4.62, 14.317, 5.269], [12.345, 7.109, 7.86], [4.95, 2.133, 5.439], [2.728, 1.415, 13.648], [6.196, 9.447, 3.997], [14.839, 8.947, 4.085], [9.974, 12.746, 8.455], [14.338, 6.921, 12.864], [5.958, 2.643, 11.714], [9.584, 1.058, 10.224], [13.772, 3.547, 1.239], [2.046, 5.658, 3.724], [9.598, 2.567, 1.815], [5.697, 5.268, 5.27], [10.923, 7.923, 2.03], [0.478, 11.892, 3.862], [4.245, 0.521, 9.393], [6.814, 0.158, 2.097], [13.446, 11.085, 0.825], [11.934, 10.278, 3.016], [3.248, 10.979, 3.398], [10.113, 14.28, 4.88], [3.598, 13.341, 12.263], [14.349, 3.675, 11.99], [13.481, 9.359, 6.664], [6.629, 14.598, 8.232], [7.665, 5.412, 7.222], [10.536, 2.289, 12.578], [5.31, 9.269, 0.098], [5.995, 11.739, 9.525]]}}, "notes_on_the_results": {"why_null": "Values of youngs_modulus_gpa, bulk_modulus_gpa and shear_modulus_gpa that aren't known to be sound are left out."}, "run_times": ["melt and quench on a learned NEP in LAMMPS, and an anneal on PET-MAD-S 1.6, of which only 4 hot melts are used here, 6 runs (100 atoms): 721 to 1,204 s each on 4 vCPUs (AMD EPYC, Intel Xeon).", "r²SCAN+rVV10 dynamics in the DFT code, for one of a quench's four stages, 16 runs (100 atoms): 164 to 312 s each on one H100.", "r²SCAN+rVV10 relaxation, 4 runs (100 atoms): 186 to 720 s each on 8 vCPUs (AMD EPYC, Intel Xeon).", "r²SCAN optical spectrum and HSE06 levels in the DFT code, 4 runs (100 atoms): 125 to 385 s each on 16 vCPUs (AMD EPYC, Intel Xeon).", "r²SCAN+rVV10 elastic constants in the DFT code, with the ions' moves proposed by the learned potential PET-MAD-S 1.6, 4 runs (100 atoms): 268 to 476 s each on 16 vCPUs (AMD EPYC, Intel Xeon).", "r²SCAN response to a field in the DFT code, 3 runs (100 atoms): 23 to 24 s each on one H100.", "r²SCAN+rVV10 force constants in the DFT code, along moves proposed by the learned potential PET-MAD-S 1.6, 2 runs (100 atoms): 150 to 173 s each on 16 vCPUs (AMD EPYC).", "r²SCAN+rVV10 force constants in the DFT code, with no result: 132 s on 16 vCPUs (AMD EPYC)."]}